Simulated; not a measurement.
{"formula": "BaCaAl4O8", "space_group": "P-31m", "property": "elastic stiffness", "method": {"name": "r²SCAN, from the stresses under strains of about 1% with the atoms relaxed, at 0 K", "program": "dft", "known_error": "In our tests of r²SCAN on semiconductors and insulators without moments, the bulk modulus was typically 6% from the measured one (167 crystals), and the shear modulus 4%, mostly too high (57)."}, "notes": ["The constants are the independent ones, in Voigt's notation, with x along a and y in the plane of a and b.", "The first three moduli are a polycrystal's, as Hill's means of Reuss's and Voigt's bounds, and they give the sound speeds and the Debye temperature. The hydrostatic bulk modulus is a single crystal's, in the limit of zero pressure. The minimum conductivity is Cahill's estimate of what vibrations alone would carry in the same solid fully disordered, at high temperature, and isn't the crystal's.", "An elastically stable crystal can still have unstable vibrations.", "The remaining notes are on the crystal's structure and ground state.", "The gap in r²SCAN is typically 20 to 30% too narrow, by our tests."], "values": {"bulk_modulus_GPa": 113, "shear_modulus_GPa": 61.0, "young_modulus_GPa": 155, "poisson_ratio": 0.27, "elastically_stable": true, "elastic_constants_GPa": {"C11": 229, "C12": 101, "C13": 54.7, "C33": 168, "C44": 53.6, "C15": 4.6}, "density_g_per_cm3": 3.84, "hydrostatic_bulk_modulus_GPa": 111, "bulk_modulus_bounds_GPa": [111, 116], "shear_modulus_bounds_GPa": [60.1, 61.9], "universal_anisotropy_index": 0.2, "bulk_over_shear_modulus": 1.86, "young_moduli_along_x_y_z_GPa": [177, 177, 150], "linear_compressibilities_along_x_y_z_per_TPa": [2.3, 2.3, 4.45], "longitudinal_sound_speed_km_per_s": 7.12, "transverse_sound_speed_km_per_s": 3.99, "mean_sound_speed_km_per_s": 4.44, "debye_temperature_K": 565, "minimum_lattice_thermal_conductivity_W_per_m_K": 1.5}, "structure": {"cell": {"a": 5.226, "c": 7.551}, "sites": [["Ba", "1a", 0, 0, 0], ["Ca", "1b", 0, 0, 0.5], ["Al", "4h", "1/3", "2/3", 0.232], ["O", "2c", "1/3", "2/3", 0], ["O", "6k", 0.354, 0, 0.2995]], "relaxed_in": "r²SCAN", "starting_structure": "a calculated one from the Open Quantum Materials Database"}, "ground_state": {"method": "r²SCAN", "program": "dft", "energy_above_hull_meV_per_atom": 0, "magnetic_order": "none"}, "run_times": {"this_property": ["r²SCAN relaxation in a fixed cell for the elastic constants, 5 runs (14 atoms, 144 k-points): from 4 s (1 step) to 32 s (5 steps) on 16 vCPUs, summing to 64 s."]}}